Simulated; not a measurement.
{"formula": "CaSc5In6", "space_group": "Immm", "property": "optical response and colour of a metal", "method": {"name": "r²SCAN", "program": "dft", "known_error": "In our tests on 21 metals, its reflectance near 633 nm missed the measured one by 4 percentage points in the median, but by 19 to 28 in copper, TiN and AuAl₂, and in an earlier test by 38 in VN."}, "notes": ["The spectrum is that of independent particles, without local fields or spin–orbit coupling. The free electrons' damping isn't calculated, but taken as 0.1 eV. The transitions between bands are smeared by 0.1 eV, and their lifetimes, which would smooth peaks and dips, are left out.", "A reflectance is a flat surface's at normal incidence, and the colour is that of its mirror reflection in daylight. They and ε are means over polarisations. The film is free-standing and has that mean ε, and the sunlight is AM1.5G. The sphere is far smaller than the wavelength, and a value for a range is a mean over photon energy.", "The lowest plasmon is taken as the first energy at which ε₁ rises through zero with an ε₂ under 2, or under 5 if that zero is sharp. The strongest peak of energy loss can lie far higher. Over 8 eV ε₁ often grazes zero, so the plasmon can be many eV wide, and another zero could have counted. Its energy hasn't been tested against measurement."], "structure": {"cell": {"a": 5.075, "b": 7.191, "c": 15.211}, "sites": [["Ca", "2a", 0, 0, 0], ["Sc", "2d", 0.5, 0, 0.5], ["Sc", "4i", 0, 0, 0.3319], ["Sc", "4j", 0.5, 0, 0.1618], ["In", "4h", 0, 0.2356, 0.5], ["In", "8l", 0, 0.2574, 0.1709]], "relaxed_in": "r²SCAN", "starting_structure": "a calculated one from the Alexandria database"}, "values": {"unscreened_plasma_energy_of_free_electrons_eV": 3.09, "least_unscreened_plasma_energy_over_polarisations_eV": 2.98, "polarisation_of_plasmon_and_onset": "none, as they are those of the mean ε", "lowest_plasmon_eV": 12.41, "interband_onset_eV": null, "reflectance_percent": {"450 nm": 55, "550 nm": 53, "633 nm": 54, "650 nm": 54}, "permittivity_at_633_nm": {"ε1": 0.37, "ε2": 21}, "interband_ε2": {"0.5 eV": 20, "0.75 eV": 28, "1 eV": 40, "1.25 eV": 35, "1.5 eV": 28, "2 eV": 20, "3 eV": 14, "5 eV": 8.7}, "colour_CIELAB": {"L*": 78, "a*": 0, "b*": -1, "C*": 1}, "sunlight_absorbed_by_an_opaque_piece_percent": 43, "daylight_through_a_10_nm_film_percent": 22, "width_of_hyperbolic_range_eV": 0.0, "absorption_of_a_small_sphere_in_water_um2_per_um3": {"400 to 700 nm": 15, "700 to 1350 nm": 4.6}, "mean_interband_ε2_from_800_to_2500_nm": 32}, "ground_state": {"method": "r²SCAN", "program": "dft", "energy_above_hull_meV_per_atom": 62, "magnetic_order": "none"}, "notes_on_the_results": {"notes": ["The free electrons' plasma energy is 3.09 eV (3.1 along a, 3.2 along b and 3.0 along c). The mean ε₁ first rises through zero at 0.53 eV, but with an ε₂ of 27 that is too damped to count as a plasmon. The lowest zero that is sharp, or has little loss, is the plasmon at 12.41 eV.", "Up to 8 eV, the mean ε₂ of the transitions between bands has a local peak of 40 at 1.0 eV. It is already over 1 at 0.3 eV, the lowest energy that is looked at, so no onset is given. A clear window, in which it stays under 1 just above the plasmon, is looked for only where the plasmon lies under 5 eV.", "At 633 nm, by axis, ε is −0.17 + 21i along a, 0.47 + 21i along b and 0.81 + 21i along c.", "The absorption of a small sphere of it in water has no strong, clear peak between 0.5 and 5 eV, but rises to 61 μm² per μm³ by 5 eV. The sphere's plasmon needs ε₁ near −3.5 and a small ε₂.", "From 1.38 eV to 1.76 eV, ε₁ is negative for one polarisation and positive for another, and that is the widest of several such stretches. But to count as hyperbolic it has to be larger in size than ε₂ in both, and no such range is 0.05 eV wide. Within that stretch it comes nearest at 1.51 eV, where ε is 1.2 + 28i along a, −1.2 + 28i along b and −0.24 + 27i along c."]}, "run_times": {"this_property": ["r²SCAN single point with independent-particle optics (12 atoms, 240 k-points, 120-point k-mesh for the optics, 181 bands, k·p interpolation between the k-points): 5.0 min on 4 vCPUs (AMD EPYC)."]}}